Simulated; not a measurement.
{"material": "amorphous Zr₇₈Ta₂₂ oxide", "nominal_atomic_percent": {"O": 67.85, "Ta": 7.07, "Zr": 25.08}, "how_its_cells_were_made": "The learned potential PET-MAD-S 1.6 cooled 6 melts of about 100 atoms (starting temperature 3500 to 4000 K) at 77 to 88 K/ps, with its pressure corrected to DFT's, to 45% of their starting temperature, and then to 300 K in a few ps. VASP, in r²SCAN+rVV10 without spin, then relaxed each glass's atoms and volume at 0 K. Springs kept the hot anions from pairing. So fast a quench leaves more disorder than a real glass has, and the composition may really crystallise or unmix.", "cell": "Number 1 of 6. One cell's values scatter about the glass's.", "atoms_in_the_cell": {"O": 70, "Ta": 8, "Zr": 25}, "structure": {"method": "A learned potential's quench, last relaxed in r²SCAN+rVV10 by our DFT code.", "cubic_cell_side_angstrom": 10.923, "positions_angstrom": {"O": [[6.79, 3.73, 8.06], [3.55, 2.13, 2.34], [6.07, 3.37, 1.37], [5.51, 0.71, 1.18], [6.9, 9.37, 9.99], [5.87, 10.53, 5.47], [1.58, 10.87, 10.17], [3.36, 10.11, 1.95], [2.97, 6.05, 6.04], [2.96, 8.0, 4.06], [5.53, 9.42, 3.28], [0.86, 4.58, 4.95], [0.43, 5.78, 7.24], [1.06, 3.96, 8.92], [7.52, 7.01, 9.55], [5.87, 6.35, 6.34], [10.58, 6.49, 3.18], [8.24, 2.87, 4.81], [7.62, 1.8, 10.1], [2.87, 2.33, 7.76], [3.37, 4.96, 3.75], [0.11, 5.67, 0.16], [0.39, 8.69, 0.3], [1.42, 4.72, 2.15], [10.56, 3.2, 3.25], [8.47, 6.86, 7.19], [4.39, 8.61, 8.97], [8.84, 7.62, 1.66], [5.03, 3.8, 6.03], [9.92, 10.08, 8.76], [6.03, 7.44, 1.42], [8.64, 1.44, 2.48], [5.24, 6.2, 9.05], [6.13, 1.78, 3.84], [3.62, 4.71, 8.0], [2.57, 2.13, 0.04], [10.55, 9.61, 3.0], [1.99, 6.51, 9.45], [7.91, 7.78, 4.44], [4.28, 8.45, 6.39], [5.17, 0.24, 9.38], [5.35, 7.05, 3.91], [8.32, 10.75, 0.55], [1.86, 8.39, 7.71], [0.71, 0.87, 7.66], [9.11, 4.83, 9.0], [0.72, 7.62, 5.25], [1.39, 1.22, 3.15], [2.53, 2.89, 5.35], [9.05, 3.33, 0.94], [6.28, 4.75, 3.75], [10.89, 0.8, 1.24], [4.88, 2.86, 9.77], [0.78, 10.33, 5.52], [3.76, 7.48, 0.49], [6.78, 9.01, 7.29], [8.36, 1.24, 7.32], [9.15, 5.31, 5.26], [1.72, 7.34, 2.06], [3.07, 10.61, 7.14], [10.84, 1.7, 5.28], [3.69, 4.67, 0.66], [10.29, 7.52, 9.08], [10.22, 2.01, 9.78], [8.37, 5.06, 2.55], [10.06, 3.31, 7.07], [8.77, 0.16, 4.95], [5.51, 1.45, 7.13], [9.48, 9.0, 6.58], [3.28, 0.01, 4.66]], "Ta": [[10.83, 5.68, 9.04], [4.91, 5.29, 4.91], [4.78, 3.06, 7.87], [10.61, 8.11, 1.93], [9.27, 1.43, 0.53], [6.55, 0.26, 10.63], [9.96, 3.64, 5.24], [4.38, 2.99, 0.69]], "Zr": [[6.09, 8.47, 5.32], [7.01, 5.77, 8.02], [2.25, 6.09, 0.49], [1.92, 4.36, 6.91], [7.11, 1.22, 5.59], [8.67, 2.84, 8.57], [10.27, 0.71, 3.5], [9.65, 7.24, 5.54], [7.27, 6.72, 2.81], [1.92, 3.2, 3.45], [7.45, 3.18, 2.79], [4.95, 10.2, 7.63], [4.11, 8.21, 2.39], [0.74, 9.19, 9.28], [4.75, 0.34, 3.36], [2.29, 8.97, 5.76], [1.68, 6.34, 3.97], [1.36, 1.91, 9.25], [10.01, 0.03, 6.68], [2.07, 0.55, 1.25], [3.56, 6.95, 7.97], [5.7, 7.71, 10.31], [2.06, 1.04, 6.0], [8.45, 8.56, 8.47], [10.24, 4.74, 1.83]]}}, "density": {"method": "The volume that VASP's r²SCAN+rVV10 gave after the learned potential's quench.", "known_error": "It was 4% from the measured density (root mean square) in 45 oxide glasses and dense films.", "g_per_cm3": 6.18}, "thermal_conductivity": {"method": "Calculated by the harmonic theory of Allen and Feldman, in r²SCAN+rVV10 without spin, by our plane-wave PAW DFT code. That relaxed the cell's atoms again at its volume, to 0.003 eV/Å, and found its force constants by perturbation theory, at 500 eV and Γ. They were interpolated to 4×4×4 wavevectors, with the long-ranged forces of the Born charges. A mode's diffusivity sums its couplings to the others by the heat flux, and we gave that sum's delta function a Gaussian's standard deviation of 1.1 meV, which is four spacings of the lower half of the modes. The modes have Bose–Einstein statistics, and the structure is frozen at every temperature. Anharmonicity, the long free paths of sound waves, any electrons' heat and a film's interfaces are left out.", "known_error": "It usually reads low, and it failed its check on films. For about 55 bulk oxide glasses at room temperature, it gave a median 0.8 of the measured value, and 0.65 to 1.1 for eight in ten. About a quarter of those were measured as diffusivities, which we multiplied by our own heat capacities. For 19 oxide and nitride films the median was 0.8 too, but that range was 0.5 to 1.6, and it predicted the changes between one laboratory's films no better than assuming none. In–Zn and In–Ga–Zn oxides read 0.45 to 0.75, and no oxide of Hf or Zr could be checked. Other temperatures are nearly unchecked, and the cold values can be much lower still, as Si₃N₄'s was at 100 K.", "at_300_k_w_per_m_k": 0.981, "along_x_y_and_z_at_300_k_w_per_m_k": [0.981, 0.99, 0.973], "by_temperature_w_per_m_k": {"100 K": 0.465, "150 K": 0.663, "200 K": 0.806, "250 K": 0.908, "300 K": 0.981, "400 K": 1.07, "500 K": 1.12, "600 K": 1.16}}, "dielectric_response": {"method": "Perturbation theory in r²SCAN+rVV10 by our DFT code, on a shifted 2×2×2 mesh, with the ions' part from the harmonic modes at Γ. One soft mode can dominate that part in a cell.", "known_error": "These weren't themselves checked against measurements. In 356 oxide cells both constants were a median 2% above those of a method in VASP, whose static constant erred by about 25% against measured oxides. That one was 1.6 to 1.8 times too high for five of nine films with much La or Zr, and only 0.4 to 0.6 of the four highest measured constants, those of Nb₂O₅, SrTa₂O₆, LaLuO₃ and a bismuth borate.", "electronic_dielectric_constant": 4.7, "static_dielectric_constant": 23.8, "mean_born_charges_e": {"O": -2.58, "Ta": 6.11, "Zr": 5.26}}, "run_times": ["r²SCAN+rVV10 relaxation, perturbation theory with a field and Allen–Feldman sums in our DFT code (103 atoms): 673 s on 16 vCPUs (AMD EPYC)."]}